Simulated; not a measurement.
{"formula": "Cu3WO6", "space_group": "Pa-3", "property": "pair of antisites", "of": {"defect": "Cu and W on each other's sites", "charge": 0}, "method": {"name": "r²SCAN supercell, relaxed in a fixed cell", "program": "dft", "known_error": "It wasn't checked against measurement; in seven tests a larger cell changed it by up to 0.34 eV, and may change it by more where the two atoms aren't neighbours or leave their sites."}, "notes": ["Those differ slightly, which adds to the error of any difference between the runs, and can by itself fail a check.", "Two nearby atoms of unlike elements, from among Cu and W, were exchanged in an antiferromagnetic supercell of 80 atoms that repeats every 9.8 Å, and all atoms were relaxed in the fixed cell.", "Only the neutral defect was calculated, though in a crystal with a gap a charged one may cost less.", "The values leave out spin–orbit coupling.", "The remaining notes are on the crystal's structure and ground state.", "r²SCAN can choose the wrong magnetic order, or give one to a crystal that really has none."], "caution": "The crystal's structure or ground state is in some doubt; see the notes after the results.", "structure": {"cell": {"a": 9.777}, "sites": [["Cu", "24d", 0.0969, 0.2481, 0.8602], ["W", "8c", 0.384, 0.384, 0.384], ["O", "24d", 0.0385, 0.1951, 0.5552], ["O", "24d", 0.09, 0.7193, 0.6965]], "relaxed_in": "r²SCAN", "starting_structure": "a measured one from the Crystallography Open Database"}, "values": {"energy_to_exchange_two_nearby_atoms_eV": 3.57}, "ground_state": {"method": "r²SCAN", "program": "dft", "energy_above_hull_meV_per_atom": 32, "magnetic_order": "antiferromagnetic"}, "notes_on_the_results": {"notes": ["The cheapest pair is Cu–W (3.42 Å), whose exchange takes 3.57 eV.", "The mean distance to the atoms that were nearest to each site goes from 1.98 to 2.06 Å with W on Cu's site (4 O, which end at 1.82 to 2.43 Å) and from 1.80 to 2.18 Å with Cu on W's site (3 O, which end at 1.85 to 2.81 Å). The distances that shorten by 0.4 Å or more, to under 3.6 Å, are 1 O–W from 3.08 to 1.73 Å, 1 Cu–O from 3.28 to 2.86 Å, 1 Cu–O from 4.21 to 3.20 Å, 1 O–O from 3.57 to 2.65 Å, 1 O–O from 3.57 to 2.84 Å, 1 O–O from 3.89 to 3.14 Å and 2 more, which may include new bonds. Besides, 1 Cu and 1 O move by 0.6 to 1.1 Å.", "The exchanged atoms' moments: Cu +0.6 μB, against +0.6 on its own site. Each is counted in a sphere whose size follows the atom's shortest bond, so part of a change can come from that. The crystal's gap in r²SCAN is 1.18 eV, and the swap leaves 6.0 electrons in it, about 0.4 eV above the valence band (from 0.3 to 0.8 eV in this cell), and 1.0 empty states in it, about 0.8 eV above the valence band. Further empty levels lie down to about 0.2 eV under the conduction band, and further filled levels lie up to about 0.2 eV above the valence band.", "A learned potential (PET-OMat) gave DFT its first guesses, and found no other low minimum by pushing the atoms around this pair, leaving aside any in which it goes back. Also relaxed: Cu–W (3.51 Å), 0.27 eV higher; Cu–W (3.10 Å), 1.21 eV higher.", "The remaining notes are on the crystal's structure and ground state.", "Without a U, the gap in r²SCAN of a compound with moments on an open d shell can be several times too narrow."]}, "run_times": {"this_property": ["The learned potential PET-OMat, relaxations of a supercell with an antisite pair (80 atoms, 3 defect positions): 89 s on 16 vCPUs (Intel Xeon).", "r²SCAN relaxation in a fixed cell, 4 runs (80 atoms, 2×2×2 k-mesh, spin-polarised): from 91 s (6 steps) to 7.9 min (13 steps) on 16 vCPUs (AMD EPYC), summing to 14 min.", "r²SCAN single point, 15 runs (80 atoms, spin-polarised): from 26 s (2×2×2 k-mesh) to 4.2 min (3×3×3 k-mesh) on 16 vCPUs (AMD EPYC), summing to 22 min.", "r²SCAN single point, 3 runs (80 atoms, 2×2×2 k-mesh, spin-polarised): 3.1 to 5.5 min each on 16 vCPUs (AMD EPYC), summing to 13 min.", "Together these used 13 vCPU-hours.", "Its runs, timed or not, include those on the perfect crystal."]}}